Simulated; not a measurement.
{"formula": "CaNi2O3(O2)", "space_group": "Pmmn", "property": "band gap", "method": {"name": "HSE06, without phonons or spin–orbit coupling", "program": "dft", "known_error": "In our tests on 44 magnetic insulators of 3d metals, HSE06 missed the measured gap, mostly an edge of absorption, by 0.7 eV on average, and was usually too wide."}, "notes": ["Whether the gap is direct is judged in the zone of the magnetic cell, which is twice as large as the crystal's primitive cell and folds its bands.", "HSE06 can hold up moments and open a false gap in a compound that is really a metal, as many with one d electron or a mixed valence are.", "The remaining notes are on the crystal's structure and ground state.", "r²SCAN+U can choose the wrong magnetic order, or give one to a crystal that really has none."], "structure": {"origin_choice": 2, "cell": {"a": 3.633, "b": 10.41, "c": 5.435}, "sites": [["Ca", "2a", 0.25, 0.25, 0.058], ["Ni", "4e", 0.25, 0.6002, 0.5136], ["O", "2b", 0.25, 0.75, 0.6814], ["O", "4e", 0.25, 0.068, 0.3955], ["O", "4e", 0.25, 0.6792, 0.1884]], "relaxed_in": "r²SCAN+U (U = 2.4 eV on Ni)", "starting_structure": "a calculated one from the Alexandria database"}, "values": {"band_gap_eV": 1.84, "gap_type": "direct", "least_direct_gap_eV": 1.84, "sizes_of_the_largest_moments_within_atomic_spheres_μB": {"Ni": 0.86}}, "ground_state": {"method": "r²SCAN+U", "program": "dft", "energy_above_hull_meV_per_atom": 124, "band_gap_eV": 0.39, "magnetic_order": "antiferromagnetic"}, "run_times": {"this_property": ["HSE06 single point (32 atoms, 18 k-points, spin-polarised): 7.3 min on 16 vCPUs (AMD EPYC)."]}}